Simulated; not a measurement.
{"formula": "Sb2O2(CO3)", "space_group": "Cm", "property": "dielectric response", "method": {"name": "r²SCAN perturbation theory for the field, and r²SCAN+rVV10 finite displacements for the vibrations, at 0 K", "program": "dft", "known_error": "In our tests against measurements, in r²SCAN, electronic permittivities of main-group and closed-shell compounds were typically 4% too high (65 crystals), and static ones under 20 were 4% off (85, mostly measured at room temperature)."}, "notes": ["The indices and the reflectance, at normal incidence, hold well below the gap and above the vibrations, and the polarisability is by Clausius and Mossotti's relation. A single permittivity is a mean over directions, and the single index and the reflectance follow from the mean electronic permittivity. The principal indices are listed lowest first, and the birefringence is their spread.", "Tensors have x along a and y in the plane of a and b, and a Born tensor is that of the atom at its site's listed position, with a row for each direction of the field. An element's sites are numbered in the structure's order.", "The listed frequencies are harmonic, at Γ and transverse, with each degenerate set given once. Stability away from Γ wasn't calculated.", "The static permittivity is for a cell that keeps its shape, so it leaves out any part from a piezoelectric strain.", "The values leave out spin–orbit coupling.", "The remaining notes are on the crystal's structure and ground state.", "The gap in r²SCAN+rVV10 is typically 20 to 30% too narrow, by our tests."], "structure": {"cell": {"a": 5.548, "b": 12.503, "c": 4.148, "beta": 128.42}, "sites": [["Sb", "4b", 0, 0.1573, 0], ["C", "2a", 0.4412, 0, 0.759], ["O", "2a", 0.7044, 0, 0.0999], ["O", "4b", 0.3082, 0.0911, 0.5891], ["O", "4b", 0.3671, 0.2503, 0.2397]], "relaxed_in": "r²SCAN+rVV10", "starting_structure": "a calculated one from the Alexandria database"}, "values": {"static_permittivity": 12.8, "electronic_permittivity": 4.12, "ionic_permittivity": 8.69, "refractive_index": 2.03, "principal_refractive_indices": [1.918, 2.082, 2.085], "birefringence": 0.167, "reflectance_below_the_gap": 0.116, "electronic_polarisability_Å3_per_formula_unit": 13.7, "static_permittivity_tensor": [[16.7, 0, 2.51], [0, 13.8, 0], [2.51, 0, 7.88]], "electronic_permittivity_tensor": [[4.13, 0, 0.31], [0, 4.33, 0], [0.31, 0, 3.9]], "born_charges_e": [{"site": "Sb", "mean": 3.8, "tensor": [[4.39, 0.42, 0.05], [0.52, 3.52, -0.09], [0.16, 0.09, 3.49]]}, {"site": "C", "mean": 2.83, "tensor": [[1.22, 0, 2.05], [0, 4.66, 0], [1.47, 0, 2.6]]}, {"site": "O1", "mean": -1.94, "tensor": [[-1.85, 0, -0.92], [0, -1.81, 0], [-1.05, 0, -2.17]]}, {"site": "O2", "mean": -1.99, "tensor": [[-1.05, 0.54, -0.6], [0.39, -2.86, 1.47], [-0.36, 1.04, -2.05]]}, {"site": "O3", "mean": -2.25, "tensor": [[-3.02, -1.62, -0.02], [-1.14, -2.08, -0.1], [-0.01, -0.04, -1.65]]}], "infrared_active_frequencies_cm-1": [90, 105, 140, 143, 152, 165, 191, 198, 262, 305, 324, 382, 393, 637, 652, 740, 764, 808, 1104, 1341, 1500], "permittivity_that_each_adds": [0.65, 2.26, 0.02, 0.1, 0.89, 0.81, 0.69, 0.59, 0.5, 0.57, 0.04, 0.0, 0.4, 0.48, 0.05, 0.05, 0.19, 0.01, 0.03, 0.22, 0.13], "other_optical_frequencies_cm-1": [], "highest_polar_longitudinal_frequency_cm-1": 1571}, "ground_state": {"method": "r²SCAN+rVV10", "program": "dft", "energy_above_hull_meV_per_atom": 57, "magnetic_order": "none"}, "notes_on_the_results": {"notes": ["Light that passes straight through the layers has indices of 2.026 and 2.082, which differ by 0.056.", "For a field straight across the layers the static permittivity is 7.88. Of the 8.69 that the ions add to the mean permittivity, 2.26 comes from the vibration at 105 cm⁻¹ (kinetic energy 80% O and 11% C), 0.89 from that at 152 cm⁻¹ (50% O and 45% Sb) and 0.81 from that at 165 cm⁻¹ (58% O and 42% Sb). The lowest vibration that adds 0.1 or more is at 90 cm⁻¹ (70% Sb and 29% O), and adds 0.65. The polar vibrations' mean frequency, weighted by what each adds and taken over inverse squares, is 145 cm⁻¹.", "The lowest optical vibration's kinetic energy is 70% Sb and 29% O, and the highest one's 69% C and 31% O."]}, "run_times": {"this_property": ["r²SCAN+rVV10 finite-difference Γ-point phonons with their ground state (8 atoms, 90 k-points): 54 s on 16 vCPUs (Intel Xeon).", "r²SCAN DFPT permittivity and Born charges with their ground state (8 atoms, 90 k-points, further k-points of its own for the field's response): 15 s on 16 vCPUs (Intel Xeon).", "Together these used 18 vCPU-minutes."]}}